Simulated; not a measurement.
{"material": "amorphous N₂₇Si₂₇C₂₆H₂₀ at 2.617 g/cm³", "family": "covalent amorphous films", "design": {"base": "Si", "second": "H", "second_percent": 20, "third": "N", "third_percent": 27, "fourth": "C", "fourth_percent": 26, "packing": 94}, "nominal_atomic_percent": {"C": 26.0, "H": 20.0, "N": 27.0, "Si": 27.0}, "method": "One cell of this glass, which learned potentials quenched from the melt and DFT then relaxed. One cell's values scatter about the glass's. Springs hindered gas molecules from forming while it was hot, and where there is Si they also hinder any O from bonding to C or H. The density is an input. So fast a quench leaves far more dangling bonds than a real film has, and the composition may really crystallise or unmix. VASP then calculated the cells in r²SCAN+rVV10 at one k-point, without spin. A cell counts as relaxed if no force is over 0.15 eV/Å. A learned potential proposes how the ions follow a strain or a field, and directions in which it slides are pinned. That can leave one cell's modulus a fifth too high. The moduli are Voigt's averages, an upper bound. Neighbours are counted within 0.4 Å of the sum of their covalent radii but not across four-membered rings, and their means are over the atoms other than hydrogen. The mean bond length averages each kind of bond's median, and leaves out bonds to hydrogen. The formation energy is from the elements' crystals and molecules, whose runs had their own cutoff and k-meshes, with no correction. The electrons' responses are plain r²SCAN's. The spectrum is of independent electrons on a finer mesh, with the empty bands raised by HSE06's shift. The index is at 633 nm, from ε∞ in a finite field, with that spectrum's dispersion. A defect's absorption can pull a cell's index below √ε∞.", "check_against_measurements": {"summary": "Against measurements on deposited films, at their measured densities, this method's mean error, and its root-mean-square error in a change, were: Young's modulus 15% high and 31% (9 cases, and 4 with no value); index 31% high and 76% (10 cases, and 7 with no value); dielectric constant κ 4% low and 23% (13 cases, and 1 with no value). Over amorphous materials of all sorts, they were 1% high and 2% for 50 bond lengths, and 1% high and 13% for 53 coordination numbers. The index did no better than predicting no change. No formation energy or thermal conductivity was compared.", "properties": {"Young's modulus": {"bar": "missed, with an error in a change of 31%, against a bar of 22% and 143% for predicting no change", "least_change_taken_as_resolved": "37%"}, "dielectric constant κ": {"bar": "missed, with an error in a change of 23%, against a bar of 15% and 40% for predicting no change", "least_change_taken_as_resolved": "27%"}, "mean bond length": {"bar": "missed, with an error in a change of 2.7% among films, against a bar of 2% and 22% for predicting no change", "least_change_taken_as_resolved": "4%"}, "mean coordination number": {"bar": "missed, with an error in a change of 13% (15% among films), against a bar of 10% and 69% for predicting no change", "least_change_taken_as_resolved": "17%"}}, "failed": {"refractive index": "an error in a change of 76%, against a bar of 3.5% and 18% for predicting no change"}}, "atoms_in_the_cell": {"C": 29, "H": 23, "N": 31, "Si": 31}, "density_g_per_cm3": 2.617, "youngs_modulus_gpa": 216.293, "mean_coordination": 3.527, "mean_bond_length_angstrom": 1.722, "formation_energy_ev_per_atom": -0.456, "pressure_gpa": 2.52, "bulk_modulus_gpa": 143.339, "shear_modulus_gpa": 86.621, "failures": [], "structure_from_the_learned_potential": {"cubic_cell_side_angstrom": 10.208, "positions_angstrom": {"C": [[3.628, 6.744, 0.453], [3.007, 9.756, 2.21], [0.898, 6.892, 5.793], [8.783, 6.867, 6.459], [5.648, 3.42, 0.235], [2.142, 1.693, 1.284], [2.556, 0.365, 1.097], [7.222, 3.249, 8.419], [3.585, 6.737, 1.794], [7.689, 3.629, 5.227], [9.676, 6.901, 5.465], [4.543, 2.452, 10.127], [5.8, 6.086, 8.254], [5.771, 9.625, 9.245], [0.202, 3.849, 4.227], [7.942, 1.059, 4.341], [8.303, 2.87, 7.739], [10.131, 0.437, 2.896], [7.299, 7.024, 6.43], [6.888, 6.733, 7.847], [6.115, 1.798, 6.197], [6.957, 2.865, 9.84], [2.572, 2.453, 2.401], [8.527, 2.917, 6.276], [7.462, 2.136, 5.43], [9.473, 0.858, 4.034], [1.335, 1.013, 8.87], [7.21, 9.691, 8.784], [1.346, 7.855, 6.612]], "H": [[0.532, 8.453, 7.011], [4.562, 1.58, 0.557], [7.861, 9.063, 9.387], [9.063, 2.284, 8.254], [6.46, 3.84, 7.931], [5.115, 10.183, 8.579], [5.776, 5.896, 9.316], [7.626, 0.489, 8.802], [5.634, 10.006, 0.045], [6.857, 1.773, 9.885], [9.208, 6.733, 7.451], [5.421, 8.595, 9.238], [6.374, 1.455, 7.197], [5.722, 0.907, 5.708], [7.25, 9.347, 7.759], [6.856, 4.238, 5.561], [3.58, 2.93, 0.023], [5.416, 4.345, 9.919], [4.641, 2.114, 9.106], [9.136, 9.334, 7.112], [7.63, 7.002, 8.593], [6.881, 6.24, 5.785], [4.602, 6.912, 10.203]], "N": [[0.717, 6.673, 10.056], [8.618, 5.73, 3.091], [9.638, 2.071, 0.543], [7.604, 3.164, 2.353], [1.206, 4.981, 1.819], [4.919, 3.877, 3.304], [2.875, 5.669, 8.212], [4.497, 9.396, 4.519], [3.191, 2.81, 7.513], [5.369, 1.164, 2.704], [4.43, 4.623, 6.001], [4.122, 7.507, 6.574], [8.427, 7.595, 1.099], [1.051, 4.282, 6.663], [0.683, 7.599, 2.706], [6.331, 5.754, 1.685], [1.179, 3.874, 9.468], [0.991, 1.618, 6.257], [5.11, 6.617, 4.166], [2.502, 8.498, 8.947], [2.525, 5.201, 3.975], [9.174, 9.709, 6.178], [5.845, 8.535, 2.212], [3.673, 1.917, 4.921], [7.764, 0.23, 1.559], [0.163, 9.406, 0.399], [3.207, 0.016, 6.883], [1.695, 9.786, 4.757], [6.746, 8.334, 5.831], [8.916, 4.836, 0.501], [8.293, 8.495, 3.597]], "Si": [[5.275, 6.927, 2.476], [4.116, 2.274, 3.299], [4.685, 9.728, 2.819], [10.145, 7.828, 0.896], [3.265, 0.218, 5.182], [0.433, 5.031, 0.3], [4.308, 5.118, 4.367], [7.905, 9.401, 5.051], [5.964, 4.078, 1.954], [1.236, 5.194, 5.245], [2.225, 1.35, 7.457], [7.54, 8.8, 2.079], [2.113, 4.136, 8.003], [9.342, 7.163, 3.701], [2.898, 8.559, 7.252], [0.281, 0.328, 5.457], [1.462, 9.556, 3.102], [2.337, 6.856, 9.403], [1.05, 2.239, 10.073], [1.577, 3.798, 3.0], [7.087, 1.369, 2.727], [9.468, 0.49, 1.223], [1.987, 6.305, 2.583], [8.398, 3.207, 0.681], [5.138, 8.006, 5.283], [1.747, 9.834, 9.813], [8.028, 5.971, 1.494], [0.143, 3.012, 5.891], [4.395, 2.847, 6.241], [4.289, 5.912, 7.233], [8.651, 4.134, 3.726]]}}, "structure_relaxed_by_dft": {"cubic_cell_side_angstrom": 10.208, "positions_angstrom": {"C": [[3.637, 6.712, 0.434], [3.058, 9.758, 2.144], [0.904, 6.911, 5.738], [8.802, 6.864, 6.442], [5.654, 3.441, 0.23], [2.16, 1.638, 1.177], [2.583, 0.314, 1.002], [7.241, 3.251, 8.44], [3.552, 6.698, 1.772], [7.639, 3.599, 5.252], [9.682, 6.898, 5.438], [4.497, 2.526, 10.206], [5.831, 6.095, 8.264], [5.785, 9.703, 9.236], [0.159, 3.882, 4.221], [7.893, 1.036, 4.374], [8.319, 2.862, 7.755], [10.12, 0.67, 2.897], [7.314, 7.023, 6.421], [6.909, 6.759, 7.853], [6.126, 1.78, 6.287], [6.942, 2.846, 9.847], [2.419, 2.177, 2.57], [8.51, 2.905, 6.298], [7.431, 2.104, 5.471], [9.448, 0.96, 4.051], [1.209, 0.915, 8.821], [7.226, 9.715, 8.761], [1.367, 7.89, 6.528]], "H": [[0.562, 8.521, 6.894], [4.55, 1.647, 0.625], [7.864, 9.057, 9.354], [9.07, 2.243, 8.253], [6.492, 3.862, 7.944], [5.142, 0.076, 8.571], [5.81, 5.911, 9.332], [7.685, 0.499, 8.779], [5.674, 10.099, 0.038], [6.818, 1.755, 9.893], [9.237, 6.753, 7.44], [5.393, 8.682, 9.244], [6.419, 1.541, 7.311], [5.747, 0.84, 5.877], [7.249, 9.376, 7.729], [6.807, 4.213, 5.588], [3.56, 3.044, 0.197], [5.439, 4.376, 9.92], [4.475, 2.192, 9.175], [9.207, 9.353, 7.085], [7.652, 7.048, 8.594], [6.907, 6.213, 5.795], [4.619, 6.906, 10.2]], "N": [[0.732, 6.612, 10.068], [8.478, 5.705, 3.142], [9.635, 2.055, 0.534], [7.594, 3.141, 2.37], [1.313, 4.773, 1.724], [4.866, 3.863, 3.259], [2.889, 5.639, 8.204], [4.529, 9.399, 4.519], [3.179, 2.788, 7.535], [5.387, 1.17, 2.701], [4.436, 4.604, 6.003], [4.147, 7.493, 6.582], [8.405, 7.56, 1.096], [1.055, 4.309, 6.63], [0.551, 7.27, 2.601], [6.298, 5.743, 1.674], [1.123, 3.818, 9.381], [0.984, 1.67, 6.293], [5.077, 6.597, 4.159], [2.461, 8.445, 8.918], [2.507, 5.119, 3.944], [9.229, 9.698, 6.137], [5.857, 8.514, 2.226], [3.744, 1.926, 4.951], [7.772, 0.211, 1.57], [0.145, 9.345, 0.458], [3.221, 10.208, 6.911], [1.751, 10.019, 4.676], [6.764, 8.315, 5.797], [8.919, 4.809, 0.548], [8.362, 8.512, 3.573]], "Si": [[5.249, 6.917, 2.462], [4.127, 2.241, 3.306], [4.684, 9.72, 2.798], [10.159, 7.75, 0.97], [3.331, 0.228, 5.221], [0.434, 4.958, 0.269], [4.282, 5.09, 4.363], [7.941, 9.384, 5.034], [5.959, 4.069, 1.955], [1.229, 5.197, 5.202], [2.198, 1.321, 7.481], [7.551, 8.772, 2.072], [2.101, 4.122, 7.972], [9.341, 7.11, 3.651], [2.908, 8.54, 7.244], [0.305, 0.391, 5.441], [1.764, 0.416, 3.08], [2.332, 6.812, 9.398], [1.027, 2.187, 10.005], [1.53, 3.694, 3.016], [7.09, 1.352, 2.746], [9.471, 0.47, 1.225], [1.932, 6.195, 2.496], [8.392, 3.179, 0.699], [5.142, 7.99, 5.262], [1.676, 9.764, 9.787], [7.997, 5.95, 1.508], [0.122, 3.036, 5.894], [4.413, 2.829, 6.283], [4.31, 5.891, 7.236], [8.589, 4.122, 3.749]]}}, "run_times": ["melt and quenches on learned NEPs in LAMMPS, and an anneal on PET-MAD-S 1.6, 6 runs (114 to 115 atoms): 3,246 to 4,299 s each on 4 vCPUs (Intel Xeon).", "r²SCAN+rVV10 relaxation in VASP, 6 runs (114 to 115 atoms): 468 to 993 s each on 16 vCPUs (AMD EPYC, Intel Xeon).", "r²SCAN response to a field in VASP, with no result, 2 runs: 67 to 96 s each on 16 vCPUs (AMD EPYC).", "r²SCAN+rVV10 elastic constants in VASP, 6 runs (114 to 115 atoms): 611 to 1,138 s each on 16 vCPUs (AMD EPYC, Intel Xeon).", "HSE06 levels in VASP, 4 runs (115 atoms): 116 to 723 s each on 16 vCPUs (AMD EPYC, Intel Xeon).", "r²SCAN optical spectrum in VASP, 4 runs (115 atoms): 363 to 844 s each on 16 vCPUs (AMD EPYC, Intel Xeon).", "r²SCAN response to a field in VASP, 2 runs (115 atoms): 499 to 716 s each on 16 vCPUs (Intel Xeon).", "r²SCAN response to a field in VASP (again, by damped steps, as the Born charges had missed their sum rule) (115 atoms): 3,501 s on 16 vCPUs (AMD EPYC).", "r²SCAN+rVV10 force constants in VASP, 2 runs (115 atoms): 657 to 735 s each on 16 vCPUs (AMD EPYC)."]}